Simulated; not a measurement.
{"formula": "Ag2CuVTe4", "space_group": "P-42m", "property": "surface energy and band edges", "of": {"face": "(0 0 1)", "termination": "half a plane of Cu, with 2 Te at 1.40 Å beneath it as cut"}, "method": {"name": "r²SCAN+rVV10 on a slab, with HSE06 for the band edges that are marked so", "program": "dft", "known_error": "In our tests on ten faces, ionisation energies were on average 0.4 eV off in HSE06 and 0.8 in r²SCAN, and up to 1.1 and 1.7 too low (MgO), and seven faces' affinities 0.3 and 0.4 eV off on average, and up to 0.9 and 1.2; the surface energy is untested."}, "notes": ["The band edges are the crystal's own, and leave out the face's states in the gap.", "The cut leaves half of one plane on each side, and a face that ends in a whole plane can have very different values.", "The cut breaks 5.1 Cu–Te (2.52 Å) bonds per nm², besides 2.5 Cu–V (2.96 Å) contacts, for the two new faces together.", "The slab is bare and stoichiometric. A learned potential (PET-OMat) chose its cut and starting positions, from which r²SCAN+rVV10 relaxed it, with its middle held. A reconstruction may have been missed.", "The values leave out spin–orbit coupling.", "The remaining notes are on the crystal's structure and ground state.", "r²SCAN+rVV10 puts Cu's and Ag's filled d levels too high, so such a compound's gap is typically 0.6 to 1.1 eV too narrow, and can close."], "caution": "Some of these results are doubtful; see the notes after them.", "values": {"surface_energy_J_per_m2": 0.49, "ionisation_energy_eV": 4.45, "electron_affinity_eV": 3.84, "ionisation_energy_hse06_eV": 4.64, "electron_affinity_hse06_eV": 3.52, "gap_at_face_eV": 0.46, "empty_surface_states_below_conduction_bottom_eV": 0.15, "tensile_surface_stress_averaged_over_directions_N_per_m": 0.1, "outer_atoms_move_out_from_slab_middle_A": {"Cu": -0.39}}, "structure": {"cell": {"a": 6.275, "c": 5.911}, "sites": [["Ag", "2e", 0.5, 0, 0], ["Cu", "1b", 0.5, 0.5, 0.5], ["V", "1d", 0.5, 0.5, 0], ["Te", "4n", 0.2643, 0.2643, 0.2625]], "relaxed_in": "r²SCAN+rVV10", "starting_structure": "a calculated one, made by putting other elements into a structure from the Materials Project or the Crystallography Open Database and relaxing it with the learned potential PET-OMat", "slab": {"atoms": 64, "thickness_A": 23.6, "surface_cell": {"a": 8.87, "b": 8.87, "gamma": 90.0}}}, "ground_state": {"method": "r²SCAN+rVV10", "program": "dft", "energy_above_hull_meV_per_atom": 63, "magnetic_order": "none"}, "notes_on_the_results": {"notes": ["Another cut of this face, which the learned potential puts about as low or lower, wasn't calculated to the end or failed a check.", "The remaining notes are on the crystal's structure and ground state.", "The crystal's relaxation began in space group Cmm2 with 8 atoms in the primitive cell, and ended within 0.03 Å of the higher symmetry of space group P-42m."]}, "run_times": {"this_property": ["The learned potential PET-OMat, first guess at the structure, which DFT may not use (8 atoms): 13 s on 4 vCPUs (AMD EPYC).", "The learned potential PET-OMat, screening and relaxations of candidate slabs, 3 runs (at most 128 atoms): from 65 s (1 face) to 3.4 min (12 faces) on 16 vCPUs, summing to 5.7 min.", "r²SCAN+rVV10 single point, 21 runs: from 17 s (24 atoms, 9 k-points, cell with vacuum) to 3.1 min (24 atoms, 90 k-points, cell with vacuum) on 16 vCPUs, summing to 30 min.", "r²SCAN+rVV10 single point, 4 runs: from 11 s (8 atoms, 150 k-points) to 56 s (32 atoms, 4 k-points, cell with vacuum) on 4 vCPUs, summing to 96 s.", "r²SCAN+rVV10 relaxation in a fixed cell, 7 runs (cell with vacuum): from 30 s (24 atoms, 9 k-points, 6 steps) to 4.8 min (40 atoms, 25 k-points, 5 steps) on 16 vCPUs, summing to 12 min.", "r²SCAN+rVV10 single point with band energies, 3 runs (cell with vacuum): from 1.8 min (64 atoms, 16 k-points, bands at 16 k-points) to 4.1 min (40 atoms, 49 k-points, bands at 13 k-points) on 16 vCPUs, summing to 8.9 min.", "r²SCAN+rVV10 single point with band energies, 2 runs (8 atoms, bands at 1 k-point): 9 s (90 k-points) and 9 s (108 k-points) on 4 vCPUs (AMD EPYC).", "HSE06 single point with band energies (8 atoms, 90 k-points, bands at 6 k-points): 45 s on 16 vCPUs (Intel Xeon).", "HSE06 single point, 3 runs (cell with vacuum): from 1.8 min (32 atoms, 4 k-points) to 3.8 min (48 atoms, 4 k-points) on 16 vCPUs (Intel Xeon), summing to 9.3 min.", "Together these used 18 vCPU-hours.", "These runs were for 6 cuts of its faces together."]}}